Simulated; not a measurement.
{"formula": "Mn4AuSiC2", "space_group": "P-6m2", "property": "Bader charges", "method": {"name": "r²SCAN, with Bader's analysis of the density", "program": "our DFT code", "known_error": "In our tests on over 100 crystals, our DFT code's and VASP's mean charges of an element differed by 0.01 e in the median, and by about 0.3 e at most, in perchlorates, where our DFT code's match a calculation with all the electrons."}, "notes": ["Sites are numbered by element in the order of the structure's list, and are given only where an element's atoms differ by 0.05 e or more.", "A Bader charge is not an oxidation state: in a salt it's usually smaller, and in an alloy it also counts how the atoms share the space.", "Our own script averages the atoms' charges, and gives any maximum of the density on a bond between two like atoms of a non-metal or metalloid to those atoms.", "Electrons between the atoms, as in an electride, count as an atom's unless the density has a maximum there.", "The values leave out spin–orbit coupling.", "The remaining notes are on the crystal's structure and ground state.", "r²SCAN can give a metal moments that are too large, or that the real one lacks, and can choose the wrong order."], "structure": {"cell": {"a": 2.884, "c": 12.611}, "sites": [["Mn", "2g", 0, 0, 0.3495], ["Mn", "2h", "1/3", "2/3", 0.1764], ["Au", "1a", 0, 0, 0], ["Si", "1d", "1/3", "2/3", 0.5], ["C", "2i", "2/3", "1/3", 0.2605]], "relaxed_in": "r²SCAN", "starting_structure": "a calculated one from the Open Quantum Materials Database"}, "values": {"mean_charges_e": {"Mn": 0.93, "Au": -0.63, "Si": -0.38, "C": -1.35}, "charges_of_unlike_sites_e": {"Mn1": 0.84, "Mn2": 1.02}, "mean_basin_volumes_Å3": {"Mn": 9.3, "Au": 19.3, "Si": 15.5, "C": 9.4}}, "ground_state": {"method": "r²SCAN", "program": "our DFT code", "energy_above_hull_meV_per_atom": 158, "magnetic_order": "antiferromagnetic"}, "run_times": {"this_property": ["Our DFT code, r²SCAN single point with Bader charges (16 atoms, 578 k-points, spin-polarised): 68 s on 16 vCPUs (AMD EPYC)."]}}